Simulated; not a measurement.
{"formula": "NiCr2O4", "space_group": "Fd-3m", "property": "the elastic constants, and the bulk, shear and Young's moduli", "method": {"name": "small strains, starting from the crystal as relaxed in PBE", "program": "our DFT code", "run_in": "PBE", "as_run": ["Our DFT code strained the relaxed crystal, in PBE."], "in_general": "The cell is strained slightly along each independent direction, its atoms are relaxed, and the elastic constants are read from the stresses, in the ground state's own method and magnetic order. The moduli are Hill's means for a dense polycrystal at 0 K. They say how a perfect crystal gives at first, and nothing of when it yields or breaks. Our DFT code, VASP or ABINIT gives the forces and stresses, and our own scripts fit the constants to them. Outside our DFT code they also relax the atoms, and they correct VASP's stress for its cutoff.", "caveats": ["The ground state's runs didn't search the filling of the open d or f shell, so a state of lower energy, perhaps with a gap, may have been missed."]}, "notes": ["Our DFT code strained the relaxed crystal, in PBE."], "caution": "Some of these results are doubtful; see the notes after them.", "values": {"bulk_modulus_in_GPa": 179, "shear_modulus_in_GPa": 36, "Young's_modulus_in_GPa": 100}, "structure": {"origin_choice": 2, "cell": {"a": 8.333}, "sites": [["Ni", "8a", 0.125, 0.125, 0.125], ["Cr", "16d", 0.5, 0.5, 0.5], ["O", "32e", 0.2622, 0.2622, 0.2622]], "relaxed_in": "PBE", "starting_structure": "a measured one from the Crystallography Open Database"}, "notes_on_the_results": {"notes": ["Elastic constants in GPa (atoms relaxed under strains of about 2%): C₁₁ = 200, C₁₂ = 168, C₄₄ = 61.0.", "A polycrystal, by Hill's mean: bulk modulus 179 GPa, shear modulus 35.6 GPa, Young's modulus 100 GPa, Poisson's ratio 0.41. The crystal is so anisotropic that the mean is only a rough guide, since Reuss's and Voigt's bounds put the shear modulus between 28.3 and 42.9 GPa."]}, "run_times": {"this_calculation": ["Our DFT code, PBE relaxation in a fixed cell for the elastic constants, 3 runs (14 atoms, 12×12×12 k-mesh, spin-polarised): from 7 s (1 step) to 2.6 min (6 steps) on 16 vCPUs (AMD EPYC), summing to 5.0 min."]}}